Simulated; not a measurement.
{"formula": "C6H4IN3", "space_group": "P2_1/c", "property": "Bader charges", "method": {"name": "r²SCAN+rVV10, with Bader's analysis of the density", "program": "our DFT code", "known_error": "In our tests on over 100 crystals, our DFT code's and VASP's mean charges of an element differed by 0.01 e in the median, and by about 0.3 e at most, in perchlorates, where our DFT code's match a calculation with all the electrons."}, "notes": ["Sites are numbered by element in the order of the structure's list, and are given only where an element's atoms differ by 0.05 e or more.", "A Bader charge is not an oxidation state: in a salt it's usually smaller, and in an alloy it also counts how the atoms share the space.", "Our own script averages the atoms' charges, and gives any maximum of the density on a bond between two like atoms of a non-metal or metalloid to those atoms.", "The values leave out spin–orbit coupling.", "The remaining notes are on the crystal's structure and ground state.", "In a crystal of molecules, the gap in r²SCAN+rVV10 was typically 35 to 45% narrower than by G₀W₀ in our tests."], "structure": {"cell": {"a": 6.475, "b": 13.359, "c": 7.592, "beta": 92.64}, "sites": [["C", "4e", 0.0337, 0.1498, 0.1197], ["C", "4e", 0.0494, 0.651, 0.9436], ["C", "4e", 0.1394, 0.1766, 0.632], ["C", "4e", 0.139, 0.0623, 0.1675], ["C", "4e", 0.1609, 0.6766, 0.4545], ["C", "4e", 0.1999, 0.7244, 0.9888], ["H", "4e", 0.0843, 0.573, 0.9683], ["H", "4e", 0.0857, 0.514, 0.6603], ["H", "4e", 0.2764, 0.6195, 0.4824], ["H", "4e", 0.3469, 0.7018, 0.05], ["N", "4e", 0.1787, 0.2239, 0.1589], ["N", "4e", 0.3303, 0.0865, 0.2273], ["N", "4e", 0.3589, 0.1838, 0.2248], ["I", "4e", 0.3663, 0.0709, 0.7032]], "relaxed_in": "r²SCAN+rVV10", "starting_structure": "a measured one from the Crystallography Open Database"}, "values": {"mean_charges_e": {"C": 0.18, "H": 0.1, "N": -0.58, "I": 0.29}, "charges_of_unlike_sites_e": {"C1": 0.31, "C2": 0.03, "C3": 0.19, "C4": 0.5, "C5": 0.02, "C6": 0.0, "N1": -0.93, "N2": -0.7, "N3": -0.11}, "mean_basin_volumes_Å3": {"C": 10.4, "H": 5.9, "N": 12.6, "I": 40.7}}, "ground_state": {"method": "r²SCAN+rVV10", "program": "our DFT code", "energy_above_hull_meV_per_atom": 394, "magnetic_order": "none"}, "run_times": {"this_property": ["Our DFT code, r²SCAN+rVV10 single point with Bader charges (56 atoms, 60 k-points): 47 s on 16 vCPUs (Intel Xeon)."]}}